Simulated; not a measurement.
{"formula": "Zr3CoC", "space_group": "Cmcm", "property": "Bader charges", "method": {"name": "r²SCAN, with Bader's analysis of the density", "program": "our DFT code", "known_error": "In our tests on over 100 crystals, our DFT code's and VASP's mean charges of an element differed by 0.01 e in the median, and by about 0.3 e at most, in perchlorates, where our DFT code's match a calculation with all the electrons."}, "notes": ["Sites are numbered by element in the order of the structure's list, and are given only where an element's atoms differ by 0.05 e or more.", "A Bader charge is not an oxidation state: in a salt it's usually smaller, and in an alloy it also counts how the atoms share the space.", "Our own script averages the atoms' charges, and gives any maximum of the density on a bond between two like atoms of a non-metal or metalloid to those atoms.", "Electrons between the atoms, as in an electride, count as an atom's unless the density has a maximum there.", "The remaining notes are on the crystal's structure and ground state.", "r²SCAN puts the magnetic metals Cr, Fe and Co too low in energy beside many of their compounds, so one that has been made can seem unstable, most of all where that element is among its competing phases.", "r²SCAN can give a metal moments that are too large, or that the real one lacks, and can choose the wrong order."], "caution": "The crystal's structure or ground state is in some doubt; see the notes after the results.", "values": {"mean_charges_e": {"Zr": 1.38, "Co": -1.96, "C": -2.17}, "charges_of_unlike_sites_e": {"Zr1": 1.28, "Zr2": 1.42}, "mean_basin_volumes_Å3": {"Zr": 15.4, "Co": 22.9, "C": 14.8}}, "structure": {"cell": {"a": 3.319, "b": 11.338, "c": 8.896}, "sites": [["Zr", "4c", 0, 0.0677, 0.25], ["Zr", "8f", 0, 0.3681, 0.0647], ["Co", "4c", 0, 0.7491, 0.25], ["C", "4a", 0, 0, 0]], "relaxed_in": "r²SCAN", "starting_structure": "a calculated one from the Open Quantum Materials Database"}, "ground_state": {"method": "r²SCAN", "program": "our DFT code", "energy_above_hull_meV_per_atom": 70, "magnetic_order": "antiferromagnetic", "kind_of_order_is_decided_in_this_method": false}, "notes_on_the_results": {"notes": ["The remaining notes are on the crystal's structure and ground state.", "The magnetic order is undecided, since the lowest states are too close to rank with confidence."]}, "run_times": {"this_property": ["Our DFT code, r²SCAN single point with Bader charges (20 atoms, 320 k-points, spin-polarised): 2.1 min on 16 vCPUs (AMD EPYC)."]}}